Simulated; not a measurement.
{"subject": "A step of wet etching: the Si–O bond of Si(CH₃)(OH)₂–OSiH₃, attacked in water by HF₂⁻, with 4 further water molecules", "context": "The cluster is a free molecule that stands for one site of a low-k organosilicate, with no lattice to hold it. The etchant is met in buffered and dilute HF. Clusters and etchants are crossed systematically, so this needn't be a workable etch, and one step's rate isn't a film's etch rate.", "cluster_smiles": "C[Si:1](O)(O)[O:2][SiH3]", "etchant_smiles": "[F-:3].F", "numbered_atoms": "1 is the centre, 2 leaves it, and 3 or an atom like it attacks. Protons on N, O, S and halogens are free to move, so the names are of the starting forms.", "total_charge": -1, "method": {"search": "A learned potential (OrbMol-v2), with a correction for the solvent that we fitted to DFT, searched at random for the complexes, intermediates and saddles, with protons passing directly or by way of the other molecules. It kept only paths on which the named etchant breaks the named bond, though a water may bind the centre too, and which leave the cluster's other bonds whole. So an attack by another of the molecules, on another bond or on a capping group may be faster. Most of that search ran on a quicker network that we taught to copy the potential, which then refined the lowest. All structures are closed shells, so no path by way of radicals, or of the solid's own electrons and holes, was searched.", "structures_and_vibrations": "B3LYP-D4 in PySCF, in a C-PCM continuum of water with SMD's radii (but at least 2 Å for metals), then converged the lowest candidates, followed each saddle downhill to both its ends by relaxations in short steps, and gave the vibrations, by differences of its forces. Its basis is def2-SVP on H to F, and def2-TZVP on heavier atoms without the main groups' f functions, with diffuse functions on N, chalcogens and halogens. Every structure, vibration and energy here is from DFT or beyond. ", "energies": "Final energies are single points by PySCF, in the def2-TZVPD basis with density fitting, in SMD's continuum of water at 25 °C, with SMD18's radii for Br and I and at least 2 Å for each metal. Elements past Kr have def2's scalar-relativistic core potentials, and there is no other relativity, no spin–orbit coupling and no counterpoise correction. The second continuum is C-PCM, with 1.2 times the van der Waals radii (1.32 Å for H, and at least 2.4 Å for metals) and no surface tensions. The values in a vacuum are on the same structures. There most ions with two or more negative charges don't bind their last electrons, which only the basis holds in. CCSD(T) is a composite estimate of its basis limit in a vacuum, with ωB97M-V's solvation energy added: Hartree–Fock in quadruple zeta, MP2's correlation extrapolated from triple and quadruple zeta (both by PySCF), and Psi4's DLPNO-CCSD(T) less its local MP2 in triple zeta, with its normal cut-offs, but for a tight one on pairs and looser ones on triples. The bases are jun-cc-pV(n+d)Z for H, B to F and Al to Cl, cc-pwCVnZ for the d block, and aug-cc-pwCVnZ less its highest diffuse shell for the heavier p block, with core potentials from Cu on. The d block's outer cores and the heavier p block's d shells are correlated, and other cores are frozen. On 14 small reactions of ours, the local approximation was 0.014 eV (0.6% of their mean size) from canonical CCSD(T) on average, and at most 0.04 eV (3%), and bound every complex a little too weakly.", "charges_and_bond_orders": "Charges, Wiberg's bond orders (both in intrinsic atomic orbitals) and frontier levels are ωB97M-V's in SMD. Atoms are numbered by their lines in that point's own structure, and angles are in degrees.", "free_energies": "A free energy adds to each method's energy the zero-point and thermal terms of a rigid rotor and harmonic oscillator, with Grimme's free-rotor entropy for soft modes, at 1 mol/L. Each state is the lowest arrangement that was found for it, with no symmetry number or entropy of conformers, so values are for one bond. Changes of conformer and of hydrogen bonds, the moves of protons away from an intermediate's centre or within the reactants' and products' complexes, and a metal's uptake of water are all taken to be fast.", "barriers_and_rates": "The barrier is the largest rise in free energy along the path, from the separate reactants, their complex, or any intermediate that is reached before that rise's top. B3LYP-D4, with estimated thermal terms, judges which minima off the path are so reached. But where such a minimum seemed deep enough to raise the barrier, and its way in lay within about 30 kJ/mol of that top, ωB97M-V at 25 °C settles it for all methods. Every method's barrier is along the path that is lowest by ωB97M-V, which needn't be its own lowest. Rates are Eyring's, with no tunnelling or recrossing. The continuum is that of pure water at 25 °C at every temperature, which is a rough stand-in for a hot or concentrated bath, and its own entropy is counted in the energy. Bringing molecules together costs a gas's entropy here, so a barrier from the separate reactants probably grows too fast with temperature, by roughly 15 kJ/mol in 100 K, and these rates give no reliable activation energy."}, "known_errors": "These calculations missed their check against measurements, in every method. On 31 measured rates of molecules in water, ωB97M-V's barriers are 13 kJ/mol (17%) off on average, which is over a hundredfold in rate. It orders 49 of 53 clearly different pairs of molecules' rates rightly, but its differences are about as far off as the measured ones are large. Against 19 etch rates of Si, Ge and their compounds, each taken as one site's barrier, it's 27 kJ/mol (30%) off, and orders only 16 of 21 clear pairs rightly, so it doesn't predict selectivities. Its 22 activation energies are 30 kJ/mol (51%) too low on average. No molecule tested an oxidation, fluoride's attack on Si, or any bond of Si or Ge but Si–O, and nothing tested HfO₂, ZrO₂, a low-k film or any III–V compound but AlN. For Si–O bonds, ωB97M-V's barriers are 13 kJ/mol (19%) too high on average for four methylsiloxanes with H₃O⁺ and OH⁻, but 30 (30%) too low against six etch rates of silica. In our own tests, three new searches in place of the one, with an earlier and less thorough way of following them up, moved 102 barriers by 4 kJ/mol (6%) on average, 13 of them by over 10, and by at most 26. Converging and vibrating the structures again in a triple-zeta basis on every atom moved 21 smaller cases' barriers by 1.2 kJ/mol (1.4%) on average, and by at most 4. The forces leave out the grid's response. Adding it, on a finer grid, moved 34 structures' free energies by 0.3 kJ/mol on average (0.4% of a typical barrier), and by at most 3.", "separate_reactants": {"about": "The zero of every level is the cluster alone at 1 mol/L, and the etchant together with its waters at 1 mol/L, each in the continuum. The etchant's waters are arranged as in a further search, for forms with fewer hydrogen bonds, whose softer vibrations lower the free energy. ", "cluster": {"centre": "Si2", "centre's_charge": 1.86, "centre's_neighbours": [{"atoms": "Si2–O5", "group": "O(Si), which leaves", "length_ang": 1.635, "bond_order": 0.72, "charge": -1.02, "hydrogen_bonds_accepted": 0}, {"atoms": "Si2–C1", "group": "CH₃", "length_ang": 1.839, "bond_order": 0.8, "charge": -0.94, "angle_from_the_leaving_atom": 112}, {"atoms": "Si2–O3", "group": "OH", "length_ang": 1.648, "bond_order": 0.75, "charge": -0.91, "hydrogen_bonds_accepted": 0, "angle_from_the_leaving_atom": 110}, {"atoms": "Si2–O4", "group": "OH", "length_ang": 1.653, "bond_order": 0.74, "charge": -0.92, "hydrogen_bonds_accepted": 0, "angle_from_the_leaving_atom": 104}], "highest_filled_eV": -10.98, "lowest_empty_eV": 0.73}, "etchant_with_its_waters": {"molecules": "HF₂⁻ + 4 H₂O", "highest_filled_eV": -11.241, "imaginary_modes_counted_as_real_per_cm": ["29i", "7i"]}}, "mechanism": "associative: the centre takes a new group, and the bond breaks afterwards", "lowest_path_found": [{"point": "the reactants' complex", "molecules": "Si₂CH₈O₃ + HF₂⁻ + 4 H₂O", "free_energy_at_25_C_kJ_per_mol": {"ωB97M-V": 21.2, "PBE0-D3(BJ)": 12.7, "r²SCAN-D4": 10.6, "LC-ωPBE-D3(BJ)": 22.1, "ωB97M-V in C-PCM": 14.2}, "energy_without_thermal_terms_by_ωB97M-V_kJ_per_mol": -54.3, "centre": "Si2", "centre's_charge": 1.83, "centre's_neighbours": [{"atoms": "Si2–O5", "group": "O(Si), which leaves", "length_ang": 1.64, "bond_order": 0.72, "charge": -1.01, "hydrogen_bonds_accepted": 0}, {"atoms": "Si2–C1", "group": "CH₃", "length_ang": 1.841, "bond_order": 0.81, "charge": -0.93, "angle_from_the_leaving_atom": 111}, {"atoms": "Si2–O3", "group": "OH", "length_ang": 1.646, "bond_order": 0.75, "charge": -0.91, "hydrogen_bonds_accepted": 1, "angle_from_the_leaving_atom": 110}, {"atoms": "Si2–O4", "group": "OH", "length_ang": 1.65, "bond_order": 0.74, "charge": -0.91, "hydrogen_bonds_accepted": 1, "angle_from_the_leaving_atom": 104}]}, {"point": "saddle 1", "what": "Between the two ends of its descents, Si2–F8 forms.", "unstable_mode_per_cm": "125i", "that_mode_mostly_changes": ["Si2–F8"], "free_energy_at_25_C_kJ_per_mol": {"ωB97M-V": 59.6, "PBE0-D3(BJ)": 60.2, "r²SCAN-D4": 52.4, "LC-ωPBE-D3(BJ)": 64.3, "ωB97M-V in C-PCM": 59.4}, "energy_without_thermal_terms_by_ωB97M-V_kJ_per_mol": -14.9, "centre": "Si2", "centre's_charge": 1.8, "centre's_neighbours": [{"atoms": "Si2–O5", "group": "O(Si), which leaves", "length_ang": 1.682, "bond_order": 0.64, "charge": -1.03, "hydrogen_bonds_accepted": 0}, {"atoms": "Si2–C1", "group": "CH₃", "length_ang": 1.857, "bond_order": 0.8, "charge": -0.92, "angle_from_the_leaving_atom": 104}, {"atoms": "Si2–O3", "group": "OH", "length_ang": 1.68, "bond_order": 0.69, "charge": -0.88, "hydrogen_bonds_accepted": 1, "angle_from_the_leaving_atom": 97}, {"atoms": "Si2–O4", "group": "OH", "length_ang": 1.675, "bond_order": 0.7, "charge": -0.87, "hydrogen_bonds_accepted": 1, "angle_from_the_leaving_atom": 95}, {"atoms": "Si2–F8", "group": "F", "length_ang": 2.198, "bond_order": 0.21, "charge": -0.66, "hydrogen_bonds_accepted": 2, "angle_from_the_leaving_atom": 172}]}, {"point": "intermediate 1", "what": "an adduct", "molecules": "Si₂CH₈O₃F⁻ + HF + 4 H₂O", "free_energy_at_25_C_kJ_per_mol": {"ωB97M-V": 56.0, "PBE0-D3(BJ)": 55.9, "r²SCAN-D4": 45.2, "LC-ωPBE-D3(BJ)": 62.8, "ωB97M-V in C-PCM": 49.1}, "energy_without_thermal_terms_by_ωB97M-V_kJ_per_mol": -29.1, "centre": "Si2", "centre's_charge": 1.79, "centre's_neighbours": [{"atoms": "Si2–O5", "group": "O(Si), which leaves", "length_ang": 1.747, "bond_order": 0.55, "charge": -1.05, "hydrogen_bonds_accepted": 0}, {"atoms": "Si2–C1", "group": "CH₃", "length_ang": 1.875, "bond_order": 0.77, "charge": -0.92, "angle_from_the_leaving_atom": 98}, {"atoms": "Si2–O3", "group": "OH", "length_ang": 1.712, "bond_order": 0.65, "charge": -0.87, "hydrogen_bonds_accepted": 1, "angle_from_the_leaving_atom": 90}, {"atoms": "Si2–O4", "group": "OH", "length_ang": 1.687, "bond_order": 0.7, "charge": -0.88, "hydrogen_bonds_accepted": 1, "angle_from_the_leaving_atom": 89}, {"atoms": "Si2–F8", "group": "F", "length_ang": 1.838, "bond_order": 0.4, "charge": -0.65, "hydrogen_bonds_accepted": 1, "angle_from_the_leaving_atom": 174}]}, {"point": "saddle 2", "what": "Between the two ends of its descents, Si2–O5 breaks and H28 moves from O12 to O5.", "unstable_mode_per_cm": "617i", "that_mode_mostly_changes": ["O5–H28", "O12–H28"], "free_energy_at_25_C_kJ_per_mol": {"ωB97M-V": 65.4, "PBE0-D3(BJ)": 62.9, "r²SCAN-D4": 50.0, "LC-ωPBE-D3(BJ)": 69.2, "ωB97M-V in C-PCM": 60.5}, "energy_without_thermal_terms_by_ωB97M-V_kJ_per_mol": -17.9, "centre": "Si2", "centre's_charge": 1.82, "centre's_neighbours": [{"atoms": "Si2–O5", "group": "O(Si), which leaves", "length_ang": 1.941, "bond_order": 0.37, "charge": -0.93, "hydrogen_bonds_accepted": 1}, {"atoms": "Si2–C1", "group": "CH₃", "length_ang": 1.87, "bond_order": 0.77, "charge": -0.93, "angle_from_the_leaving_atom": 89}, {"atoms": "Si2–O3", "group": "OH", "length_ang": 1.681, "bond_order": 0.7, "charge": -0.9, "hydrogen_bonds_accepted": 0, "angle_from_the_leaving_atom": 84}, {"atoms": "Si2–O4", "group": "OH", "length_ang": 1.673, "bond_order": 0.71, "charge": -0.91, "hydrogen_bonds_accepted": 1, "angle_from_the_leaving_atom": 89}, {"atoms": "Si2–F7", "group": "F", "length_ang": 1.726, "bond_order": 0.49, "charge": -0.66, "hydrogen_bonds_accepted": 0, "angle_from_the_leaving_atom": 176}], "other_changing_bonds": [{"atoms": "O5–H28", "length_ang": 1.216, "bond_order": 0.41}, {"atoms": "O12–H28", "length_ang": 1.204, "bond_order": 0.43}]}, {"point": "the products' complex", "molecules": "SiCH₅O₂F + SiH₄O + F⁻ + 4 H₂O", "free_energy_at_25_C_kJ_per_mol": {"ωB97M-V": 27.7, "PBE0-D3(BJ)": 18.5, "r²SCAN-D4": 12.6, "LC-ωPBE-D3(BJ)": 33.0, "ωB97M-V in C-PCM": 22.7}, "energy_without_thermal_terms_by_ωB97M-V_kJ_per_mol": -60.6, "centre": "Si2", "centre's_charge": 1.89, "centre's_neighbours": [{"atoms": "Si2–O5", "group": "OH(Si), which leaves", "length_ang": 3.659, "bond_order": 0, "charge": -0.91, "hydrogen_bonds_accepted": 1}, {"atoms": "Si2–C1", "group": "CH₃", "length_ang": 1.838, "bond_order": 0.81, "charge": -0.95}, {"atoms": "Si2–O3", "group": "OH", "length_ang": 1.64, "bond_order": 0.76, "charge": -0.92, "hydrogen_bonds_accepted": 1}, {"atoms": "Si2–O4", "group": "OH", "length_ang": 1.626, "bond_order": 0.8, "charge": -0.93, "hydrogen_bonds_accepted": 1}, {"atoms": "Si2–F7", "group": "F", "length_ang": 1.626, "bond_order": 0.61, "charge": -0.59, "hydrogen_bonds_accepted": 0}]}], "barrier": {"at_25_C_kJ_per_mol": {"ωB97M-V": 65.4, "PBE0-D3(BJ)": 62.9, "r²SCAN-D4": 52.4, "LC-ωPBE-D3(BJ)": 69.2, "ωB97M-V in C-PCM": 60.5}, "range_over_the_methods_kJ_per_mol": 16.8, "that_range_as_percent_of_ωB97M-V's_barrier": 26, "by_ωB97M-V_it_runs": "from the separate reactants to saddle 2", "its_parts_by_ωB97M-V_kJ_per_mol": {"energy_in_a_vacuum": -67.4, "the_continuum": 49.5, "zero_point_energy": 13.9, "thermal_enthalpy": -10.0, "minus_T_times_entropy": 79.4}, "the_same_rise_by_the_structures'_B3LYP-D4_kJ_per_mol": 71.3}, "rates": [{"celsius": 25, "barrier_by_ωB97M-V_kJ_per_mol": 65.4, "log10_of_the_rate_per_second_with_1_mol_per_L_of_etchant": {"ωB97M-V": 1.3, "PBE0-D3(BJ)": 1.8, "r²SCAN-D4": 3.6, "LC-ωPBE-D3(BJ)": 0.7, "ωB97M-V in C-PCM": 2.2}, "log10_of_the_dilute_rate_constant_from_the_separate_reactants_by_ωB97M-V_L_per_mol_s": 1.3}, {"celsius": 80, "barrier_by_ωB97M-V_kJ_per_mol": 79.2, "log10_of_the_rate_per_second_with_1_mol_per_L_of_etchant": {"ωB97M-V": 1.2, "PBE0-D3(BJ)": 1.5, "r²SCAN-D4": 3.3, "LC-ωPBE-D3(BJ)": 0.6, "ωB97M-V in C-PCM": 1.9}}], "another_path": {"mechanism": "associative: the centre takes a new group, and the bond breaks afterwards", "points": ["the reactants' complex", "saddle 1", "intermediate 1", {"point": "saddle 3", "what": "Between the two ends of its descents, H22 moves from O12 to O5.", "unstable_mode_per_cm": "441i", "that_mode_mostly_changes": ["O12–H22", "O5–H22"], "free_energy_at_25_C_kJ_per_mol": {"ωB97M-V": 67.4, "PBE0-D3(BJ)": 66.1, "r²SCAN-D4": 53.9, "LC-ωPBE-D3(BJ)": 70.8, "ωB97M-V in C-PCM": 64.2}, "energy_without_thermal_terms_by_ωB97M-V_kJ_per_mol": -18.5, "centre": "Si2", "centre's_charge": 1.83, "centre's_neighbours": [{"atoms": "Si2–O5", "group": "OH(Si), which leaves", "length_ang": 1.906, "bond_order": 0.38, "charge": -0.9, "hydrogen_bonds_accepted": 0}, {"atoms": "Si2–C1", "group": "CH₃", "length_ang": 1.865, "bond_order": 0.78, "charge": -0.93, "angle_from_the_leaving_atom": 90}, {"atoms": "Si2–O3", "group": "OH", "length_ang": 1.676, "bond_order": 0.71, "charge": -0.89, "hydrogen_bonds_accepted": 0, "angle_from_the_leaving_atom": 84}, {"atoms": "Si2–O4", "group": "OH", "length_ang": 1.694, "bond_order": 0.67, "charge": -0.86, "hydrogen_bonds_accepted": 2, "angle_from_the_leaving_atom": 86}, {"atoms": "Si2–F8", "group": "F", "length_ang": 1.729, "bond_order": 0.5, "charge": -0.66, "hydrogen_bonds_accepted": 0, "angle_from_the_leaving_atom": 173}], "other_changing_bonds": [{"atoms": "O5–H22", "length_ang": 1.158, "bond_order": 0.46}, {"atoms": "O12–H22", "length_ang": 1.267, "bond_order": 0.37}]}, {"point": "intermediate 2", "what": "an adduct", "molecules": "Si₂CH₉O₃F + F⁻ + 4 H₂O", "free_energy_at_25_C_kJ_per_mol": {"ωB97M-V": 58.4, "PBE0-D3(BJ)": 62.5, "r²SCAN-D4": 53.8, "LC-ωPBE-D3(BJ)": 64.2, "ωB97M-V in C-PCM": 56.7}, "energy_without_thermal_terms_by_ωB97M-V_kJ_per_mol": -26.7, "centre": "Si2", "centre's_charge": 1.82, "centre's_neighbours": [{"atoms": "Si2–O5", "group": "OH(Si), which leaves", "length_ang": 1.95, "bond_order": 0.35, "charge": -0.87, "hydrogen_bonds_accepted": 0}, {"atoms": "Si2–C1", "group": "CH₃", "length_ang": 1.862, "bond_order": 0.79, "charge": -0.92, "angle_from_the_leaving_atom": 89}, {"atoms": "Si2–O3", "group": "OH", "length_ang": 1.681, "bond_order": 0.69, "charge": -0.87, "hydrogen_bonds_accepted": 1, "angle_from_the_leaving_atom": 83}, {"atoms": "Si2–O4", "group": "OH", "length_ang": 1.684, "bond_order": 0.68, "charge": -0.85, "hydrogen_bonds_accepted": 2, "angle_from_the_leaving_atom": 86}, {"atoms": "Si2–F7", "group": "F", "length_ang": 1.715, "bond_order": 0.51, "charge": -0.65, "hydrogen_bonds_accepted": 0, "angle_from_the_leaving_atom": 173}]}, {"point": "saddle 4", "what": "Between the two ends of its descents, Si2–O5 breaks.", "unstable_mode_per_cm": "116i", "that_mode_mostly_changes": ["Si2–O5"], "free_energy_at_25_C_kJ_per_mol": {"ωB97M-V": 51.2, "PBE0-D3(BJ)": 59.1, "r²SCAN-D4": 50.0, "LC-ωPBE-D3(BJ)": 59.9, "ωB97M-V in C-PCM": 56.3}, "energy_without_thermal_terms_by_ωB97M-V_kJ_per_mol": -25.8, "note": "By ωB97M-V, with the thermal terms, it lies under a neighbouring minimum, and so is no barrier from that side.", "centre": "Si2", "centre's_charge": 1.86, "centre's_neighbours": [{"atoms": "Si2–O5", "group": "OH(Si), which leaves", "length_ang": 2.326, "bond_order": 0.18, "charge": -0.88, "hydrogen_bonds_accepted": 0}, {"atoms": "Si2–C1", "group": "CH₃", "length_ang": 1.847, "bond_order": 0.81, "charge": -0.93, "angle_from_the_leaving_atom": 83}, {"atoms": "Si2–O3", "group": "OH", "length_ang": 1.652, "bond_order": 0.74, "charge": -0.89, "hydrogen_bonds_accepted": 0, "angle_from_the_leaving_atom": 78}, {"atoms": "Si2–O4", "group": "OH", "length_ang": 1.667, "bond_order": 0.7, "charge": -0.86, "hydrogen_bonds_accepted": 2, "angle_from_the_leaving_atom": 81}, {"atoms": "Si2–F7", "group": "F", "length_ang": 1.666, "bond_order": 0.57, "charge": -0.62, "hydrogen_bonds_accepted": 0, "angle_from_the_leaving_atom": 175}]}, "the products' complex"], "barrier_at_25_C_kJ_per_mol": {"ωB97M-V": 67.4, "PBE0-D3(BJ)": 66.1, "r²SCAN-D4": 53.9, "LC-ωPBE-D3(BJ)": 70.8, "ωB97M-V in C-PCM": 64.2}}, "net_reaction": {"about": "That bond's reaction with the neutral reagent, between separate molecules in the continuum with no explicit water, each at 1 mol/L but for water, which is pure. Against eight measured equilibria, ωB97M-V's net reactions are 28 kJ/mol (109%) too favourable for the four in which HF replaces a borate's OH, and 6 (47%) off on average for the rest. Against the NBS tables (Wagman et al., J. Phys. Chem. Ref. Data 11, Suppl. 2, 1982), ωB97M-V in SMD hydrates a lone HF 14 kJ/mol (43%) too weakly, and a water 4 kJ/mol (16%) too strongly, which by itself makes the side with HF too high.", "smiles": "C[Si](O)(O)O[SiH3] + F >> C[Si](O)(O)F + O[SiH3]", "free_energy_at_25_C_kJ_per_mol": {"ωB97M-V": -34.7, "PBE0-D3(BJ)": -32.7, "r²SCAN-D4": -36.9, "LC-ωPBE-D3(BJ)": -32.0, "CCSD(T)": -32.4, "ωB97M-V in C-PCM": -31.3}, "energy_without_thermal_terms_by_ωB97M-V_kJ_per_mol": -27.6}, "starts_in_the_search": 9750, "series": ["Si–OSiH₃, with OH or CH₃ on the centre, in which what changes is the number of CH₃ groups on the centre", "Si(OH)₂R–OSiH₃, in which what changes is the group R on the centre", "Si(CH₃)(OH)₂–OSiH₃ with each etchant"], "structures_ang": {"the separate cluster": ["C -0.397 -0.706 -1.971", "Si 0.187 -0.639 -0.228", "O 1.637 -1.423 -0.179", "O -0.876 -1.294 0.856", "O 0.368 0.902 0.288", "Si 0.000 2.008 1.450", "H -0.552 -1.749 -2.290", "H -1.351 -0.166 -2.078", "H 0.341 -0.245 -2.646", "H 2.095 -1.509 0.671", "H -1.137 -2.221 0.750", "H 0.542 1.575 2.761", "H 0.614 3.298 1.059", "H -1.471 2.168 1.558"], "the reactants' complex": ["C 2.446 0.787 -1.479", "Si 0.689 0.805 -0.929", "O 0.062 -0.703 -1.133", "O 0.505 1.292 0.637", "O -0.175 1.893 -1.799", "Si -1.637 2.335 -2.405", "F -1.525 -2.842 2.107", "F 0.760 -2.693 2.325", "O 1.635 -2.870 -0.255", "O -2.160 1.342 1.401", "O -2.260 -1.124 0.123", "O 1.617 -0.199 2.541", "H 2.881 1.797 -1.420", "H 3.042 0.116 -0.841", "H 2.527 0.435 -2.520", "H -0.817 -0.900 -0.695", "H 0.939 0.736 1.347", "H -2.433 1.133 -2.755", "H -2.380 3.135 -1.400", "H -1.410 3.155 -3.617", "H -0.462 -2.776 2.218", "H 1.113 -2.133 -0.637", "H 1.369 -2.868 0.690", "H -2.604 2.097 0.986", "H -1.207 1.447 1.173", "H -2.360 -0.257 0.581", "H -2.047 -1.761 0.840", "H 2.581 -0.238 2.443", "H 1.312 -1.140 2.474"], "saddle 1": ["C -0.722 0.989 2.489", "Si -0.533 0.125 0.856", "O -0.693 1.040 -0.543", "O 0.470 -1.213 0.764", "O -1.964 -0.744 0.694", "Si -3.393 -0.693 -0.091", "F 1.885 0.091 -3.470", "F 1.421 1.130 0.825", "O 3.237 0.639 -1.060", "O -0.081 -2.792 -1.425", "O 2.707 1.868 2.987", "O -0.344 -0.483 -2.810", "H -1.729 0.826 2.903", "H 0.016 0.612 3.214", "H -0.557 2.071 2.381", "H 0.037 1.674 -0.630", "H 1.407 -0.968 0.802", "H -4.043 0.637 0.050", "H -4.286 -1.723 0.496", "H -3.230 -0.980 -1.540", "H 2.750 0.456 -1.886", "H 2.543 0.824 -0.383", "H 3.612 2.048 2.695", "H -0.912 -3.264 -1.262", "H 0.117 -2.320 -0.580", "H 2.225 1.591 2.164", "H -0.300 -1.390 -2.400", "H -0.555 0.111 -2.047", "H 0.914 -0.163 -3.193"], "intermediate 1": ["C -1.032 1.434 2.558", "Si -0.497 0.543 0.996", "O -0.794 1.258 -0.530", "O 0.459 -0.844 1.086", "O -1.913 -0.462 0.804", "Si -3.354 -0.296 0.079", "F 1.990 0.204 -3.098", "F 1.047 1.541 1.015", "O 3.054 1.199 -0.741", "O 0.071 -2.607 -0.922", "O 3.277 -0.861 1.067", "O -0.224 -0.472 -2.536", "H -0.272 1.314 3.347", "H -1.117 2.516 2.364", "H -1.996 1.076 2.946", "H -0.177 1.979 -0.728", "H 1.431 -0.728 1.148", "H -3.958 1.047 0.309", "H -4.291 -1.313 0.630", "H -3.285 -0.508 -1.394", "H 2.682 0.866 -1.584", "H 2.274 1.416 -0.181", "H 3.348 -0.198 0.338", "H -0.745 -3.108 -0.773", "H 0.173 -2.029 -0.118", "H 3.514 -1.709 0.662", "H -0.154 -1.333 -2.037", "H -0.522 0.181 -1.847", "H 1.008 -0.105 -2.859"], "saddle 2": ["C 2.351 1.045 -1.192", "Si 1.736 0.943 0.571", "O 2.635 0.170 1.763", "O 0.170 1.428 0.909", "O 1.072 -0.841 0.193", "Si 1.462 -2.258 0.953", "F 2.352 2.488 1.030", "F -2.746 -1.439 -0.294", "O -3.784 0.908 -0.844", "O -1.746 -0.303 1.834", "O -1.233 1.769 -1.533", "O -0.646 -0.876 -1.509", "H 3.189 0.340 -1.325", "H 2.704 2.051 -1.461", "H 1.568 0.745 -1.906", "H 3.175 0.772 2.294", "H -0.471 0.729 1.185", "H 0.663 -3.316 0.279", "H 2.898 -2.593 0.805", "H 1.096 -2.250 2.389", "H -1.507 -1.177 -1.039", "H -3.476 -0.021 -0.661", "H -4.384 0.835 -1.602", "H -1.391 -0.981 2.427", "H -2.142 -0.803 1.069", "H -2.176 1.589 -1.301", "H -0.772 1.835 -0.668", "H 0.215 -0.876 -0.668", "H -0.813 0.088 -1.698"], "the products' complex": ["C -0.594 3.086 -0.095", "Si -1.391 1.537 -0.680", "O -1.889 0.542 0.524", "O -0.427 0.796 -1.759", "O 0.080 -0.401 2.052", "Si 1.359 0.379 2.748", "F -2.793 1.901 -1.421", "F -0.822 -1.535 -2.533", "O -2.244 -2.199 -0.426", "O 2.298 0.478 -1.331", "O 0.187 -2.708 0.843", "O 1.519 -2.237 -1.519", "H -1.265 3.642 0.579", "H 0.331 2.852 0.456", "H -0.331 3.737 -0.944", "H -1.184 0.225 1.153", "H -0.619 -0.155 -2.095", "H 1.980 -0.455 3.808", "H 2.401 0.712 1.741", "H 0.826 1.630 3.333", "H 0.656 -2.035 -1.966", "H -1.759 -2.015 -1.275", "H -2.336 -1.311 -0.030", "H 1.346 0.698 -1.452", "H 2.499 0.735 -0.418", "H 0.197 -1.310 1.616", "H -0.724 -2.658 0.463", "H 0.765 -2.583 0.048", "H 1.931 -1.351 -1.418"], "saddle 3": ["C 1.121 0.170 -2.628", "Si -0.342 0.937 -1.762", "O -1.892 0.781 -2.378", "O -0.106 1.561 -0.204", "O -0.719 -0.722 -0.903", "Si -2.126 -1.613 -1.004", "F -0.059 -1.450 2.865", "F -0.166 2.511 -2.454", "O 1.752 0.251 3.654", "O 2.344 0.730 0.988", "O -1.538 0.632 2.059", "O 0.977 -1.597 0.595", "H 1.800 -0.296 -1.897", "H 0.775 -0.634 -3.298", "H 1.693 0.897 -3.222", "H -2.186 1.522 -2.927", "H -0.004 2.524 -0.202", "H -2.369 -2.083 -2.386", "H -1.892 -2.793 -0.133", "H -3.301 -0.875 -0.494", "H 1.297 0.978 4.104", "H 0.097 -1.141 -0.195", "H 1.035 -0.406 3.427", "H 2.180 0.680 1.960", "H 1.530 1.130 0.617", "H -1.059 0.933 1.259", "H -1.027 -0.153 2.370", "H 1.642 -0.865 0.665", "H 0.544 -1.608 1.522"], "intermediate 2": ["C 0.367 1.074 2.629", "Si 0.638 1.359 0.810", "O -0.350 2.386 -0.082", "O 1.664 0.321 -0.032", "O -0.769 0.067 0.416", "Si -2.373 0.452 0.098", "F 1.858 2.554 0.970", "F -0.505 -2.259 0.906", "O 2.156 -2.271 1.098", "O -0.212 1.760 -2.919", "O 0.837 -0.793 -2.451", "O -0.859 -2.864 -1.642", "H -0.652 1.383 2.912", "H 0.453 0.001 2.862", "H 1.084 1.628 3.252", "H -0.070 3.313 -0.077", "H 2.550 0.695 -0.157", "H -2.555 0.926 -1.287", "H -3.119 -0.815 0.282", "H -2.866 1.454 1.067", "H -0.608 -0.973 0.666", "H 1.183 -2.424 1.093", "H 2.202 -1.368 0.730", "H -0.319 2.035 -1.987", "H 0.098 0.828 -2.846", "H 1.154 -0.469 -1.580", "H 0.224 -1.531 -2.228", "H -0.477 -3.733 -1.836", "H -0.733 -2.737 -0.667"], "saddle 4": ["C 0.970 1.247 1.996", "Si 0.765 1.974 0.310", "O -0.634 2.778 -0.044", "O 1.482 1.163 -0.958", "O -0.762 0.238 0.060", "Si -2.351 0.448 -0.372", "F 1.800 3.278 0.356", "F -0.018 -2.157 0.420", "O 2.460 -1.471 -0.310", "O -0.542 -2.029 3.010", "O 0.242 -0.281 -3.092", "O -0.700 -2.723 -2.052", "H 0.019 1.281 2.548", "H 1.282 0.194 1.931", "H 1.730 1.802 2.567", "H -0.552 3.732 -0.190", "H 2.214 1.640 -1.379", "H -2.469 1.121 -1.684", "H -2.967 -0.900 -0.468", "H -3.077 1.228 0.657", "H -0.441 -0.707 0.209", "H 1.586 -1.813 -0.006", "H 2.246 -0.554 -0.572", "H -0.283 -1.126 3.244", "H -0.337 -2.097 2.044", "H 0.592 0.196 -2.314", "H -0.107 -1.127 -2.733", "H -0.481 -2.578 -1.095", "H -1.668 -2.757 -2.083"]}, "run_times": ["search by a learned potential (OrbMol-v2) plus a model of solvation (29 atoms): 624 s on 32 vCPUs (AMD EPYC).", "convergence of saddles, with the descents to their ends, by B3LYP-D4 in C-PCM water, in PySCF, 4 runs (29 atoms): 561 to 761 s each on 8 vCPUs (AMD EPYC, Intel Xeon).", "relaxation of the lowest candidates by B3LYP-D4 in C-PCM water, in PySCF, 4 runs (29 atoms): 532 to 609 s each on 8 vCPUs (AMD EPYC, Intel Xeon).", "vibrations by B3LYP-D4 in C-PCM water, in PySCF, 8 runs (29 atoms): 498 to 877 s each on 32 vCPUs (AMD EPYC, Intel Xeon).", "search by a learned potential (OrbMol-v2) plus a model of solvation, 2 runs (14 to 15 atoms): 100 to 422 s each on 16 vCPUs (AMD EPYC, Intel Xeon).", "relaxation of the lowest candidates by B3LYP-D4 in C-PCM water, in PySCF, 5 runs (2 to 15 atoms): 12 to 193 s each on 4 vCPUs (AMD EPYC, Intel Xeon).", "vibrations by B3LYP-D4 in C-PCM water, in PySCF, 5 runs (2 to 15 atoms): 7 to 393 s each on 4 vCPUs (AMD EPYC, Intel Xeon).", "search by a learned potential (OrbMol-v2) plus a model of solvation, 3 runs (2 to 10 atoms): 11 to 195 s each on 4 vCPUs (AMD EPYC).", "def2-TZVPD single points in PySCF, in four functionals in SMD water, and in ωB97M-V also in C-PCM and a vacuum, 8 runs (29 atoms): 528 to 718 s each on 8 vCPUs (AMD EPYC, Intel Xeon).", "def2-TZVPD single points in PySCF, in four functionals in SMD water, and in ωB97M-V also in C-PCM and a vacuum, 5 runs (2 to 15 atoms): 11 to 156 s each on 4 vCPUs (AMD EPYC)."]}